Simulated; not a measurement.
{"formula": "Rh4Zn3Si", "space_group": "I4/mmm", "property": "orbital make-up of the electronic states", "method": {"name": "r²SCAN, with Löwdin's projections of the states", "program": "our DFT code", "known_error": "In our tests on 61 crystals, our DFT code and VASP agreed within 0.05 eV on a centre and 1 point on a share nine times in ten, but another choice of orbitals often changes a share by 10 to 60% of itself, and typically moves a centre by 0.1 eV, or by 0.3 for an early metal's d and 0.7 for a metal's p."}, "notes": ["Our DFT code projects the states on free atoms' orbitals, made orthogonal by Löwdin's method, and our own script averages over energy, so counts and shares are approximate.", "A shell's centre is the mean energy of the middle 80% of its filled states, over all its element's atoms, and its marks are the means around their 10% and 90% points. Its count includes its share of the bonds, so a formally empty shell has one too.", "In our tests against measurement (in arXiv:1505.05245 and arXiv:2007.11150), r²SCAN put the d states of Zn and Cd 1.6 to 3.2 eV too high.", "Energies are from the Fermi level, and states are counted down to −12 eV, or −17 for Zn 3d and Si 3p. A shell may have gaps between its marks, so its centre is a mean and needn't be a level. Weight in a distant band can pull a mark far out, and the centre too.", "Densities of states are of both spins, and are converged to about 5%, except beside narrow peaks and in dips. Those at the Fermi level are averaged over about 0.1 eV, so beside a steep edge they take in its tail.", "The rest of the states lies in shells that aren't named, such as most elements' outer s, or in no orbital, as between the atoms. Most metals' empty p shells aren't projected on, so their neighbours' counts and shares take in part of that weight."], "structure": {"cell": {"a": 4.177, "c": 11.93}, "sites": [["Rh", "8g", 0, 0.5, 0.1197], ["Zn", "2a", 0, 0, 0], ["Zn", "4e", 0, 0, 0.2474], ["Si", "2b", 0, 0, 0.5]], "relaxed_in": "r²SCAN", "starting_structure": "a calculated one from the Alexandria database"}, "values": {"filled_shells": {"Rh 4d": {"electrons_per_atom": 8.6, "centre_eV": -2.53, "lower_mark_eV": -5.5, "upper_mark_eV": -0.9}, "Zn 3d": {"electrons_per_atom": 10.0, "centre_eV": -7.08, "lower_mark_eV": -7.5, "upper_mark_eV": -6.0}, "Si 3p": {"electrons_per_atom": 2.8, "centre_eV": -4.66, "lower_mark_eV": -7.4, "upper_mark_eV": -1.6}}, "states_at_the_fermi_level_per_eV_per_atom": 0.27, "mean_states_per_eV_per_atom_in_ranges_from_the_fermi_level": {"−1.5 to 0 eV": 0.93, "−0.3 to 0 eV": 0.31, "0 to 0.3 eV": 0.26, "0 to 1.5 eV": 0.28}, "shares_at_the_fermi_level_percent": {"Rh 4d": 73, "Si 3p": 6, "Zn 3d": 2, "the rest": 18}, "states_at_the_fermi_level_per_eV_per_atom_of_its_element": {"Rh 4d": 0.4, "Zn 3d": 0.014, "Si 3p": 0.14}}, "ground_state": {"method": "r²SCAN", "program": "our DFT code", "energy_above_hull_meV_per_atom": 12, "magnetic_order": "none"}, "notes_on_the_results": {"notes": ["Within 1.5 eV of the Fermi level the density of states, per eV and atom and averaged over about 0.1 eV, is highest (1.54) at −0.90 eV. It stays above half of that from −2.63 to −0.68 eV, which reaches beyond those 1.5 eV. Within 1.5 eV of the Fermi level it is lowest (0.14) at +0.55 eV.", "The remaining notes are on the crystal's structure and ground state.", "The crystal lies 12 meV per atom above another structure of this formula, one built by analogy with a form of Rh₄Zn₃In, in space group R-3m."]}, "run_times": {"this_property": ["Our DFT code, r²SCAN single point with density of states (8 atoms, 9×9×9 k-mesh, 17×17×17 k-mesh for the density of states): 19 s on 16 vCPUs (Intel Xeon)."]}}